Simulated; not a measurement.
{"formula": "AlSbO3", "space_group": "P2_12_12_1", "property": "point defect", "of": {"defect": "Al vacancy"}, "method": {"name": "r²SCAN+rVV10 supercell at one k-point, searched from several starting structures in PBEsol, corrected for its size, and set against HSE06's band edges", "program": "VASP 6.6.1, with our DFT code for the band edges and the permittivity, and pydefect 0.10.1 for the correction"}, "notes": ["Charges from +3 to −3 were calculated, in a supercell of 80 atoms whose images lie 10.8 Å apart. There, at one mean-value k-point, away from Γ, VASP relaxed 45 defect structures with PBEsol, and then, with r²SCAN+rVV10, the best at each charge that the defect held. A relaxation stops, often at its first step in the second functional, once it is predicted to gain under 4 meV more in the first or 8 meV in the second, and that gain is counted. One that runs out of steps may have up to 50 meV left. The size correction (after Kumagai and Oba) uses a static permittivity of 9.2 to 10.6 by axis.", "Only the nearest neighbours are listed, so longer bonds may be left out.", "The remaining notes are on the crystal's structure and ground state.", "The gap in r²SCAN+rVV10 is typically 20 to 30% too narrow, by our tests."], "caution": "Some of these results are doubtful; see the notes after them.", "structure": {"cell": {"a": 5.025, "b": 5.39, "c": 11.162}, "sites": [["Al", "4a", 0.2439, 0.0819, 0.4885], ["Sb", "4a", 0.2455, 0.4346, 0.191], ["O", "4a", 0.0943, 0.6511, 0.0495], ["O", "4a", 0.1058, 0.9606, 0.8482], ["O", "4a", 0.234, 0.1518, 0.0906]], "relaxed_in": "r²SCAN+rVV10", "starting_structure": "a calculated one from the Materials Project"}, "values": {"stable_charges": null, "transition_levels": null, "formation_energy_with_fermi_level_at_valence_band_top_eV": null, "formation_energy_with_fermi_level_in_mid_gap_eV": null}, "ground_state": {"method": "r²SCAN+rVV10", "program": "our DFT code", "energy_above_hull_meV_per_atom": 117, "magnetic_order": "none"}, "notes_on_the_results": {"notes": ["The band edges are HSE06's, by our DFT code, 5.2 eV apart. Aligned by the mean electrostatic potential, HSE06's valence-band top lies 0.56 eV below r²SCAN+rVV10's, and its conduction-band bottom 0.28 eV above r²SCAN+rVV10's, whose gap is 4.35 eV with the supercell's settings. These values leave out spin–orbit coupling, which narrows the ground state's gap by 0.02 eV. Unless it is said below, a deep level stays put while those edges move, so its depth changes by that edge's shift.", "The defect's levels aren't settled, since at a charge of +3, +1 and −3 the whole cell rearranged. Started from the same rearrangement, the perfect supercell gains nothing that matters in PBEsol, so the rearrangement is the defect's own, and reaches too far for this cell.", "The study goes on without counting those runs of the defect, so none of the numbers below is settled. That leaves no calculated state at a charge of −3, though one there may be stable. It may lie far lower, so any formation energy below may be far too high, and any charge beyond those that were calculated is a guess. As the Fermi level rises through the gap, the defect's charge goes from 0 to −1, then −2. (0/−1) lies 1.74 eV above the valence-band top and 3.44 eV below the conduction-band bottom: its hole traps itself on and around one Sb (one with 4 O neighbours). That comes from the closed shell's own orbital, counted from the band edge, which avoids the self-interaction that spreads such a carrier. This level moves with that edge, so HSE06's shift is no part of its depth. In our tests a carrier that spreads this far over its neighbours came out 0.2 to 0.3 eV too deep in a cell of the usual size. (−1/−2) lies 3.42 eV above the valence-band top and 1.76 eV below the conduction-band bottom.", "At a charge of −2, with one unpaired electron and 76% of the atoms' spin on two O and one Sb, one Sb atom nearby moves 1.9 Å towards the site, and then has 4 O at 1.93 to 2.10 Å. At a charge of −1, one Sb atom nearby moves 2.0 Å towards the site, and then has 5 O at 1.87 to 2.10 Å. At a charge of 0 the defect has the trapped hole. 36% of its orbital is on one Sb, with 50% in all on four O nearby. The Sb's 4 bonds to O, of 1.91 to 2.27 Å, shorten by between 0.04 and 0.14 Å. The Sb moves 0.18 Å relative to those neighbours.", "Formation energy, not settled: 2.25 eV with the Fermi level in mid-gap (3.10 eV at the valence-band top and −2.11 eV at the conduction-band bottom), under the conditions of growth that favour the defect most, with a chemical potential, counted from the element at 0 K, of −5.10 eV for Al, in equilibrium with solid Sb₂O₃ from the Materials Project, solid Al₄Sb₂O₉ (structure by analogy) and solid AlSbO₄ from OQMD. Under the conditions that favour it least, it costs 0.27 eV more. Where the energy is below zero, the defect would form until it had moved the Fermi level. These energies put the crystal 117 meV per atom above its competing phases of other formulas, so it is taken as level with them, which narrows the chemical potentials' range or fixes them.", "At a charge of −2 the defect can capture a hole from the valence-band top, which frees 3.42 eV. Its luminescence isn't settled, since its levels aren't, so these numbers are only for information. The atoms then move, by 8.4 amu^½ Å in mass-weighted distance, and give 1.70 eV to phonons, so the emission peaks at 1.72 eV. Of that relaxation, 0.29 eV is the correction for the cell's size, mostly for the ions' polarisation beyond it. The motion and its forces are only those within the cell. By the forces that set off that motion, the phonons' mean energy is 44 meV, and so the Huang–Rhys factor is 38. That makes the band 0.65 eV wide at half its height in the cold, and 0.77 eV at 300 K. The two states' parabolas cross 0.44 eV up, which is the classical barrier to capture without light. Any error in HSE06's gap passes into these energies.", "At a charge of +3, +2, +1, 0, −1 and −3 at least one starting structure didn't settle, or rearranged the whole cell, and is left out. It didn't settle on every site, so a lower one may have been missed. At a charge of −1 or above, the vacancy's holes can bond the anions around it in many ways. So further starting structures brought those anions together, or moved one towards the empty site. The most promising new structures, if any, were also relaxed in r²SCAN+rVV10, and count where it finds them clearly lower. A still lower one isn't ruled out.", "These further numbers aren't settled. States at a charge of +3, +1 and −3 aren't counted, since the whole cell rearranged. If they are counted, then by r²SCAN+rVV10's own states, at +3, +2, +1, 0, −1, −2 and −3, without the trapped one, (+1/0) lies 0.77 eV above the valence-band top, (−1/−3) lies 2.07 eV below the conduction-band bottom and the uncounted state at a charge of +3 misses being stable by 0.22 eV.", "The remaining notes are on the crystal's structure and ground state.", "The crystal's relaxation began in space group P2_1 with 20 atoms in the primitive cell, and ended within 0.03 Å of the higher symmetry of space group P2_12_12_1.", "Another structure of this formula, one from Alexandria in space group R-3, lies 116 meV per atom below the crystal."], "on_the_method": {"known_error": "This sort of defect wasn't checked systematically, but donors' levels deeper than 0.1 eV were 0.4 eV from measured ones on average, and anion vacancies' 0.6 eV; formation energies were 0.5 eV off for Schottky and Frenkel pairs, nearly all in halides, and a like calculation of neutral oxygen vacancies was 0.8 eV off."}}, "run_times": {"this_property": ["Our DFT code, r²SCAN single point (20 atoms, 36 k-points): 16 s on 4 vCPUs (AMD EPYC).", "Our DFT code, r²SCAN single point (20 atoms, 128 k-points): 12 s on 16 vCPUs (AMD EPYC).", "Our DFT code, r²SCAN single point with band energies, 2 runs (20 atoms, 36 k-points): 15 s (bands at 40 k-points) and 17 s (bands at 99 k-points) on 16 vCPUs (AMD EPYC).", "Our DFT code, r²SCAN single point with band energies, 2 runs (20 atoms): 13 s (64 k-points, bands at 4 k-points) and 21 s (36 k-points, bands at 15 k-points) on 4 vCPUs (AMD EPYC).", "Our DFT code, HSE06 single point with band energies (20 atoms, 16 k-points, bands at 2 k-points): 38 s on 16 vCPUs (AMD EPYC).", "Our DFT code, r²SCAN DFPT Γ-point phonons, permittivity and Born charges with their ground state (20 atoms, 36 k-points, 144-point k-mesh for the field's response in a reduced basis): 6.5 min on 16 vCPUs (AMD EPYC).", "pydefect, finite-size charge corrections, 60 runs: 1 to 5 s each on 4 vCPUs, summing to 2.4 min.", "Its runs, timed or not, include those on the perfect crystal, and any on an element, but not those behind its hull of competing phases."]}}